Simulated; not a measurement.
{"formula": "TiCo4Pt", "space_group": "F-43m", "property": "magnetocrystalline anisotropy and orbital moments", "method": {"name": "r²SCAN with spin–orbit coupling, by second variation with a local stand-in for r²SCAN's exchange–correlation kernel in the spins' response", "program": "dft", "known_error": "We haven't tested its orbital moments against measurements."}, "notes": ["Orbital moments are means over a site's atoms, within atomic spheres, in second variation, and positive where parallel to the atom's spin.", "The finest k-mesh has 512 points, with 53 empty bands and a smearing of 0.1 eV.", "The remaining notes are on the crystal's structure and ground state.", "r²SCAN puts the magnetic metals Cr, Fe and Co too low in energy beside many of their compounds, so one that has been made can seem unstable, most of all where that element is among its competing phases.", "r²SCAN can give a metal moments that are too large, or that the real one lacks, and can choose the wrong order."], "values": {"anisotropy_constant_MJ_per_m3": null, "spin_magnetisation_T": 1.02, "orbital_moments_μB": {"spins along a": {"Ti": -0.008, "Co": 0.046, "Pt": 0.108}}}, "structure": {"cell": {"a": 6.666}, "sites": [["Ti", "4a", 0, 0, 0], ["Co", "16e", 0.6254, 0.6254, 0.6254], ["Pt", "4c", 0.25, 0.25, 0.25]], "relaxed_in": "r²SCAN", "starting_structure": "a calculated one from the Alexandria database"}, "ground_state": {"method": "r²SCAN", "program": "dft", "energy_above_hull_meV_per_atom": 53, "magnetic_order": "ferrimagnetic"}, "notes_on_the_results": {"notes": ["Spin–orbit coupling is added to the collinear state by second variation. In r²SCAN the spin moments within atomic spheres are Ti −0.75, Co 1.90, Pt 0.25 μB.", "The crystal and its order are cubic, so to second order in the coupling no direction is favoured. The fourth-order constant that is left isn't calculated. In a metal it is usually some hundredths of a MJ/m³, but can be much more where an atom has a large orbital moment."]}, "run_times": {"this_property": ["r²SCAN single point with force-theorem magnetic anisotropy (6 atoms, 8×8×8 k-mesh, spin-polarised): 65 s on 4 vCPUs (Intel Xeon)."]}}